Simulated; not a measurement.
{"formula": "Li3CaReN3", "space_group": "R-3", "property": "band gap", "method": {"name": "HSE06, without phonons or spin–orbit coupling, but for the values that name the coupling", "program": "dft", "known_error": "In our tests on 150 semiconductors to which it gave 1 to 4 eV, HSE06 missed the measured gap by 0.3 eV on average, and was up to about 1 eV too narrow in ionic ones."}, "notes": ["HSE06's band edges were sought on its k-mesh, at points where the ground state's bands lie at or near their edges, and where its own levels pointed to a narrower gap. So a place that symmetry doesn't fix is usually taken from those bands, and is only rough.", "The change that spin–orbit coupling makes to the gap is from HSE06 made self-consistent with it.", "Coordinates of k are in the reciprocal axes of the conventional cell."], "values": {"band_gap_eV": 1.83, "gap_type": "indirect", "valence_top_at": "zone-boundary point k = (0, 0.5, 1)", "conduction_bottom_at": "near k = (0.36, 0.27, 0.34)", "least_direct_gap_eV": 1.95, "least_direct_gap_at": "near k = (0.36, 0.31, 0.27)", "band_gap_with_spin_orbit_eV": 1.8, "least_direct_gap_with_spin_orbit_eV": 1.89}, "structure": {"cell": {"a": 5.79, "c": 19.13}, "sites": [["Li", "18f", 0.025, 0.3961, 0.3692], ["Ca", "6c", 0, 0, 0.1611], ["Re", "6c", 0, 0, 0.4395], ["N", "18f", 0.005, 0.3132, 0.5904]], "relaxed_in": "r²SCAN", "starting_structure": "a calculated one from the Open Quantum Materials Database"}, "ground_state": {"method": "r²SCAN", "program": "dft", "energy_above_hull_meV_per_atom": 0, "band_gap_eV": 1.29, "band_gap_with_spin_orbit_eV": 1.26, "magnetic_order": "none"}, "run_times": {"this_property": ["HSE06 single point with band energies, 2 runs (16 atoms): 9 s (25 k-points, bands at 3 k-points) and 42 s (98 k-points, bands at 4 k-points) on 16 vCPUs.", "HSE06+SOC single point with band energies (16 atoms, 25 k-points, bands at 3 k-points): 77 s on 16 vCPUs (Intel Xeon).", "Together these used 34 vCPU-minutes."]}}